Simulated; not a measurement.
{"formula": "La4AgTe3", "space_group": "P2/c", "property": "Bader charges", "method": {"name": "r²SCAN+rVV10, with Bader's analysis of the density", "program": "our DFT code", "known_error": "In our tests on over 100 crystals, our DFT code's and VASP's mean charges of an element differed by 0.01 e in the median, and by about 0.3 e at most, in perchlorates, where our DFT code's match a calculation with all the electrons."}, "notes": ["Sites are numbered by element in the order of the structure's list, and are given only where an element's atoms differ by 0.05 e or more.", "A Bader charge is not an oxidation state: in a salt it's usually smaller, and in an alloy it also counts how the atoms share the space.", "Our own script averages the atoms' charges, and gives any maximum of the density on a bond between two like atoms of a non-metal or metalloid to those atoms.", "Electrons between the atoms, as in an electride, count as an atom's unless the density has a maximum there.", "The values leave out spin–orbit coupling."], "values": {"mean_charges_e": {"Ag": -1.6, "La": 1.49, "Te": -1.45}, "charges_of_unlike_sites_e": {"Te1": -1.48, "Te2": -1.41, "Te3": -1.46}, "mean_basin_volumes_Å3": {"Ag": 38.4, "La": 25.1, "Te": 42.1}}, "structure": {"cell": {"a": 7.94, "b": 9.081, "c": 7.795, "beta": 109.45}, "sites": [["Ag", "2e", 0, 0.1244, 0.25], ["La", "4g", 0.2454, 0.3712, 0.4975], ["La", "4g", 0.2433, 0.1217, 1.0006], ["Te", "2e", 0, 0.6246, 0.25], ["Te", "2f", 0.5, 0.3773, 0.25], ["Te", "2f", 0.5, 0.8745, 0.25]], "relaxed_in": "r²SCAN+rVV10", "starting_structure": "a calculated one from the Alexandria database"}, "ground_state": {"method": "r²SCAN+rVV10", "program": "our DFT code", "energy_above_hull_meV_per_atom": 39, "magnetic_order": "none"}, "run_times": {"this_property": ["Our DFT code, r²SCAN+rVV10 single point with Bader charges (16 atoms, 180 k-points): 37 s on 16 vCPUs (AMD EPYC)."]}}